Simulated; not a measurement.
{"formula": "Co2ZnIn", "space_group": "Pmmm", "property": "electric field gradients and quadrupole couplings", "method": {"name": "r²SCAN", "program": "dft", "known_error": "In our tests on 74 crystals, none a known magnet or with a U, 83 quadrupole couplings lay typically 10% from the measured ones, but small ones can be far off, and in four salts with nearly degenerate d orbitals Fe's Mössbauer splittings were mostly 1.6 to 3 times too large."}, "notes": ["The gradients are for atoms at rest. Vzz is the tensor's principal value of largest size. A coupling is the size of eQVzz/h, for the isotope's tabulated quadrupole moment Q (Stone, IAEA, INDC(NDS)-0833, 2021).", "Spin–orbit coupling is left out, which can move the gradients at and beside In. In our tests it moved some heavy elements' by next to nothing, and Bi's in Bi₂Se₃ by over half.", "The gradients are those of the magnetic state, whose order, uneven filling of the orbitals or slight distortion can give a site a gradient or an asymmetry that the structure's symmetry forbids. Where it makes a site's atoms differ, the largest is given. An NQR line leaves out the hyperfine field of that order, which would split it.", "The remaining notes are on the crystal's structure and ground state.", "r²SCAN puts the magnetic metals Cr, Fe and Co too low in energy beside many of their compounds, so one that has been made can seem unstable, most of all where that element is among its competing phases.", "r²SCAN can give a metal moments that are too large, or that the real one lacks, and can choose the wrong order."], "caution": "Some of these results are doubtful; see the notes after them.", "structure": {"cell": {"a": 2.879, "b": 3.391, "c": 5.778}, "sites": [["Co", "2q", 0, 0, 0.2246], ["Zn", "1f", 0.5, 0.5, 0], ["In", "1h", 0.5, 0.5, 0.5]], "relaxed_in": "r²SCAN", "starting_structure": "a calculated one from the Alexandria database"}, "values": {"sites": {"Co": {"Vzz_1e21_V_per_m2": -2.21, "asymmetry": 0.04, "isotope": "59Co", "quadrupole_coupling_size_MHz": 22.5, "highest_NQR_line_MHz": 4.81}, "Zn": {"Vzz_1e21_V_per_m2": -2.27, "asymmetry": 0.66, "isotope": "67Zn", "quadrupole_coupling_size_MHz": 6.71, "highest_NQR_line_MHz": 1.88}, "In": {"Vzz_1e21_V_per_m2": 1.73, "asymmetry": 0.67, "Vzz_axis": "along a (towards a neighbouring In)", "isotope": "115In", "quadrupole_coupling_size_MHz": 32.3, "highest_NQR_line_MHz": 5.17}}}, "ground_state": {"method": "r²SCAN", "program": "dft", "energy_above_hull_meV_per_atom": 180, "magnetic_order": "ferromagnetic", "kind_of_order_is_decided_in_this_method": false}, "notes_on_the_results": {"notes": ["By Löwdin's projections, In's p orbital along the axis of Vzz holds 0.83 electrons, and the two across it 0.98 each on average. These counts move charge from anions to cations, so they compare only between sites with like neighbours, and to about 0.03 electron. In our tests an imbalance of under 0.2 electron followed the gradient poorly.", "At Co and Zn, a coarser mesh of k-points may change the gradient by up to a quarter, or by 0.04 × 10²¹ V/m² where it is small.", "The remaining notes are on the crystal's structure and ground state.", "The crystal's relaxation began in space group P4/mmm with 4 atoms in the primitive cell, and didn't keep that symmetry.", "The magnetic order is undecided, since an order that lay near or below parallel spins in rougher runs has no final run on this structure."]}, "run_times": {"this_property": ["r²SCAN single point with electric field gradients, 2 runs (8 atoms, spin-polarised): 1.9 min (1,664 k-points) and 2.9 min (3,400 k-points) on 16 vCPUs (Intel Xeon).", "r²SCAN single point (8 atoms, 784 k-points, spin-polarised): 63 s on 16 vCPUs (Intel Xeon).", "Together these used 94 vCPU-minutes."]}}